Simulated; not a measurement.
{"formula": "Rb3KAu2Bi2", "space_group": "Pm", "property": "Bader charges", "method": {"name": "r²SCAN+rVV10, with Bader's analysis of the density", "program": "our DFT code", "known_error": "In our tests on over 100 crystals, our DFT code's and VASP's mean charges of an element differed by 0.01 e in the median, and by about 0.3 e at most, in perchlorates, where our DFT code's match a calculation with all the electrons."}, "notes": ["A Bader charge is not an oxidation state: in a salt it's usually smaller, and in an alloy it also counts how the atoms share the space.", "Our own script averages the atoms' charges, and gives any maximum of the density on a bond between two like atoms of a non-metal or metalloid to those atoms.", "The values leave out spin–orbit coupling."], "caution": "The crystal's structure or ground state is in some doubt; see the notes after the results.", "structure": {"cell": {"a": 6.551, "b": 6.85, "c": 6.991, "beta": 108.44}, "sites": [["Rb", "1a", 0, 0, 0], ["Rb", "1a", 0.35, 0, 0.677], ["Rb", "1b", 0.3386, 0.5, 0.3894], ["K", "1b", 0.6854, 0.5, 0.0649], ["Au", "2c", 0.8477, 0.2532, 0.5257], ["Bi", "1a", 0.5857, 0, 0.2544], ["Bi", "1b", 0.1013, 0.5, 0.8122]], "relaxed_in": "r²SCAN+rVV10", "starting_structure": "a calculated one from the Open Quantum Materials Database"}, "values": {"mean_charges_e": {"Rb": 0.73, "K": 0.75, "Au": -0.7, "Bi": -0.76}, "mean_basin_volumes_Å3": {"Rb": 31.2, "K": 25.0, "Au": 37.6, "Bi": 51.9}}, "ground_state": {"method": "r²SCAN+rVV10", "program": "our DFT code", "energy_above_hull_meV_per_atom": 2, "magnetic_order": "none"}, "notes_on_the_results": {"notes": ["The remaining notes are on the crystal's structure and ground state.", "Spin–orbit coupling narrows the gap in r²SCAN+rVV10 little, if at all. In our tests on such compounds of Pb, Bi or Po, that gap was typically 20 to 30% narrower than HSE06's, which may itself be too wide."]}, "run_times": {"this_property": ["Our DFT code, r²SCAN+rVV10 single point with Bader charges (8 atoms, 150 k-points): 67 s on 4 vCPUs (Intel Xeon)."]}}